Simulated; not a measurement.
{"material": "amorphous As₁₉Ge₉S₇₂", "nominal_atomic_percent": {"As": 19.0, "Ge": 9.0, "S": 72.0}, "how_its_cells_were_made": "A learned potential (a NEP) cooled 6 melts of about 100 atoms (starting temperature 1200 K) at 0.7 K/ps, under 0.3 GPa, and another, PET-MAD, annealed them. VASP, in r²SCAN+rVV10 without spin, then relaxed each glass's atoms and volume at 0 K. The melts were cooled under a load, which was chosen to bring six trial glasses near their measured densities. So fast a quench leaves more disorder than a real glass has, and the composition may really crystallise or unmix.", "cell": "Number 4 of 6. One cell's values scatter about the glass's.", "atoms_in_the_cell": {"As": 20, "Ge": 9, "S": 74}, "structure": {"method": "A learned potential's quench, last relaxed in r²SCAN+rVV10 by our DFT code.", "cubic_cell_side_angstrom": 14.019, "positions_angstrom": {"As": [[2.5, 10.55, 4.84], [0.54, 2.92, 3.88], [12.36, 1.15, 1.8], [10.92, 11.17, 8.04], [1.08, 13.69, 2.68], [4.08, 5.32, 7.93], [9.66, 4.42, 3.27], [7.61, 2.14, 1.26], [2.48, 8.28, 0.09], [2.76, 5.54, 3.44], [4.64, 10.68, 1.24], [0.53, 3.69, 13.63], [3.41, 2.19, 12.31], [2.97, 12.1, 10.65], [13.96, 10.59, 7.18], [10.52, 11.86, 0.76], [11.69, 6.85, 6.53], [6.78, 5.67, 3.62], [6.45, 0.77, 11.6], [5.46, 8.36, 7.78]], "Ge": [[4.71, 2.19, 8.5], [7.35, 13.09, 1.24], [12.7, 2.73, 10.94], [12.26, 6.29, 13.68], [11.95, 13.9, 11.28], [7.91, 1.38, 8.45], [10.99, 11.11, 11.46], [2.31, 7.65, 6.43], [10.64, 5.38, 11.37]], "S": [[0.32, 5.85, 0.37], [3.82, 6.99, 4.91], [9.87, 1.52, 7.38], [10.82, 4.6, 13.49], [11.7, 10.51, 2.3], [9.5, 2.27, 2.5], [5.45, 4.08, 2.58], [5.61, 2.63, 12.65], [1.93, 6.04, 7.91], [8.78, 8.58, 7.51], [1.79, 13.47, 12.04], [13.45, 2.24, 5.83], [3.42, 1.29, 6.91], [9.08, 0.69, 5.64], [1.91, 0.66, 8.18], [6.35, 0.63, 2.44], [12.73, 3.27, 2.58], [8.54, 5.8, 10.68], [13.06, 0.95, 9.67], [6.07, 11.83, 13.91], [3.33, 10.31, 13.45], [7.69, 7.79, 13.08], [8.23, 5.58, 1.89], [1.45, 10.4, 10.46], [7.42, 9.72, 10.44], [4.58, 7.35, 0.27], [1.84, 7.58, 12.02], [8.22, 1.83, 10.61], [3.63, 3.82, 9.56], [7.98, 8.46, 5.6], [0.48, 3.96, 11.37], [8.52, 12.88, 6.36], [3.98, 3.68, 3.95], [0.61, 8.48, 5.39], [11.73, 1.64, 12.65], [13.12, 3.82, 7.02], [7.07, 13.39, 7.78], [11.27, 9.65, 9.83], [3.4, 9.33, 7.51], [3.31, 0.11, 13.27], [8.1, 4.41, 4.93], [2.13, 12.69, 8.54], [12.14, 7.04, 11.59], [0.91, 11.67, 1.61], [11.29, 7.57, 1.17], [0.35, 0.68, 0.8], [11.29, 4.59, 6.37], [10.8, 7.2, 4.41], [0.82, 5.05, 4.53], [9.92, 10.29, 13.24], [12.7, 9.14, 1.25], [0.87, 11.93, 5.48], [8.81, 11.74, 2.26], [8.48, 0.46, 13.91], [5.18, 8.51, 1.83], [5.1, 6.78, 9.36], [7.48, 5.84, 12.42], [11.23, 3.94, 9.8], [9.72, 6.77, 7.76], [12.88, 12.1, 12.2], [11.93, 9.9, 6.43], [6.57, 2.96, 7.59], [6.33, 8.91, 12.11], [5.47, 11.39, 3.49], [4.97, 0.46, 9.87], [9.6, 8.88, 4.41], [2.68, 8.73, 10.56], [2.79, 3.69, 13.94], [4.02, 12.41, 4.39], [10.02, 12.97, 10.66], [2.2, 10.41, 2.51], [13.03, 13.91, 3.61], [5.93, 10.17, 9.17], [12.79, 12.4, 8.08]]}}, "density": {"method": "The volume that VASP's r²SCAN+rVV10 gave after the learned potential's quench.", "known_error": "It was about 4% under the measured density in 32 chalcogenide glasses and films.", "g_per_cm3": 2.73}, "thermal_conductivity": {"method": "Calculated by the harmonic theory of Allen and Feldman, in r²SCAN+rVV10 without spin, by our plane-wave PAW DFT code. That relaxed the cell's atoms again at its volume, to 0.003 eV/Å, and found its force constants by perturbation theory, at 300 eV and Γ. They were interpolated to 4×4×4 wavevectors, with the long-ranged forces of the Born charges. A mode's diffusivity sums its couplings to the others by the heat flux, and we gave that sum's delta function a Gaussian's standard deviation of 0.57 meV, which is four spacings of the lower half of the modes. The modes have Bose–Einstein statistics, and the structure is frozen at every temperature. Anharmonicity, the long free paths of sound waves, any electrons' heat and a film's interfaces are left out.", "known_error": "It usually reads low, and it failed its check on changes. For about 35 chalcogenide glasses and films at room temperature, it gave a median of about 0.75 of the measured value, and 0.6 to 1.15 for eight in ten. Most bulk selenides read about 0.7, as did Ge₂Sb₂Te₅, the best-measured film, while one laboratory's films and two Te-rich glasses mostly read high. It followed the changes among bulk Ge–Ga–Se glasses, but among like tellurides it did worse than assuming none. Other temperatures are unchecked, and many such glasses soften or crystallise below 600 K.", "at_300_k_w_per_m_k": 0.177, "along_x_y_and_z_at_300_k_w_per_m_k": [0.168, 0.207, 0.156], "by_temperature_w_per_m_k": {"100 K": 0.149, "150 K": 0.163, "200 K": 0.171, "250 K": 0.174, "300 K": 0.177, "400 K": 0.179, "500 K": 0.181, "600 K": 0.181}}, "dielectric_response": {"method": "Perturbation theory in r²SCAN+rVV10 by our DFT code, on one shifted k-point, with the ions' part from the harmonic modes at Γ. One soft mode can dominate that part in a cell.", "known_error": "These weren't checked against measurements, and defect levels in a quenched cell's gap can inflate them. In 99 chalcogenide cells the electronic constant was a median 6% above that of a method in VASP, and the static one 9%.", "electronic_dielectric_constant": 5.64, "static_dielectric_constant": 8.08, "mean_born_charges_e": {"As": 2.02, "Ge": 2.54, "S": -0.86}}, "run_times": ["r²SCAN+rVV10 relaxation, perturbation theory with a field and Allen–Feldman sums in our DFT code (103 atoms): 590 s on 16 vCPUs (AMD EPYC)."]}